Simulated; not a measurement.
{"material": "amorphous Si₅₅Sr₃₈Al₇ oxynitride with 48% N", "family": "silicate glasses and oxynitrides", "design": {"base": "Si", "second": "Al", "second_percent": 7, "third": "Sr", "third_percent": 38, "fourth": null, "fourth_percent": 0, "nitrogen": 48}, "nominal_atomic_percent": {"Al": 3.07, "N": 26.93, "O": 29.18, "Si": 24.14, "Sr": 16.68}, "method": "One cell of this glass, which learned potentials quenched from the melt and DFT then relaxed. One cell's values scatter about the glass's. Springs kept the hot anions from pairing. So fast a quench leaves more disorder than a real glass has, and the composition may really crystallise or unmix. VASP then calculated the cells in r²SCAN+rVV10 at one k-point, without spin. A cell counts as relaxed if no force is over 0.15 eV/Å. A learned potential proposes how the ions follow a strain or a field, and directions in which it slides are pinned. That can leave one cell's modulus a fifth too high. The moduli are Voigt's averages, an upper bound. Neighbours are counted within 1.32 times the cation's usual distance to its three nearest anions, and their means are over the cations. The mean bond length averages each kind of bond's median. The formation energy is from the elements' crystals and molecules, whose runs had their own cutoff and k-meshes, with no correction. The electrons' responses are plain r²SCAN's. The spectrum is of independent electrons on a finer mesh, with the empty bands raised by HSE06's shift. Tauc's line is fitted where α is 30,000 to 200,000 per cm, and no gap is given where it ends well below the cells' lowest transitions. The index is at 633 nm, from ε∞ in a finite field, with that spectrum's dispersion.", "check_against_measurements": {"summary": "Against measurements on dense films and bulk glasses of oxides and oxynitrides, this method's mean error, and its root-mean-square error in a change, were: density 1% low and 5% (45 cases); Young's modulus 18% low and 21% (29 cases); index 1% high and 3% (34 cases); dielectric constant κ 3% low and 37% (76 cases); Tauc gap 13% low and 23% (31 cases, and 1 with no value). Over amorphous materials of all sorts, they were 1% high and 2% for 50 bond lengths, and 1% high and 13% for 53 coordination numbers. No formation energy or thermal conductivity was compared.", "properties": {"density": {"bar": "met", "least_change_taken_as_resolved": "12%"}, "Young's modulus": {"bar": "missed, with an error in a change of 21% (23% among films), against a bar of 11% and 64% for predicting no change", "least_change_taken_as_resolved": "26%"}, "refractive index": {"bar": "missed, with an error in a change of 4.1% among films, against a bar of 3.5% and 19% for predicting no change", "least_change_taken_as_resolved": "7%"}, "dielectric constant κ": {"bar": "missed, with an error in a change of 37% (45% among films), against a bar of 15% and 90% for predicting no change", "least_change_taken_as_resolved": "45%"}, "Tauc gap": {"bar": "missed, with an error in a change of 23%, against a bar of 9% and 39% for predicting no change", "least_change_taken_as_resolved": "26%"}, "mean bond length": {"bar": "missed, with an error in a change of 2.7% among films, against a bar of 2% and 22% for predicting no change", "least_change_taken_as_resolved": "4%"}, "mean coordination number": {"bar": "missed, with an error in a change of 13% (15% among films), against a bar of 10% and 69% for predicting no change", "least_change_taken_as_resolved": "17%"}}}, "atoms_in_the_cell": {"Al": 3, "N": 27, "O": 29, "Si": 24, "Sr": 17}, "density_g_per_cm3": 3.52, "youngs_modulus_gpa": 64.342, "mean_coordination": 4.932, "mean_bond_length_angstrom": 2.195, "formation_energy_ev_per_atom": -2.197, "bulk_modulus_gpa": 40.391, "shear_modulus_gpa": 26.06, "failures": [], "structure_from_the_learned_potential": {"cubic_cell_side_angstrom": 11.352, "positions_angstrom": {"Al": [[3.869, 3.716, 8.048], [11.104, 4.775, 10.882], [2.663, 3.577, 10.751]], "N": [[6.333, 6.111, 3.509], [0.344, 1.834, 2.829], [2.46, 7.128, 3.77], [2.398, 3.489, 3.992], [6.61, 1.157, 11.291], [3.401, 5.479, 8.048], [4.9, 7.524, 5.382], [7.373, 8.475, 2.391], [3.787, 4.732, 0.366], [5.591, 10.056, 0.713], [11.326, 6.839, 4.956], [10.641, 3.315, 0.565], [10.009, 8.318, 0.295], [1.865, 2.238, 0.414], [3.26, 9.359, 5.405], [0.83, 8.773, 6.98], [1.246, 4.46, 9.77], [0.671, 5.957, 7.501], [7.969, 9.993, 11.307], [3.744, 2.575, 9.547], [5.974, 10.474, 9.253], [4.604, 8.417, 2.714], [4.445, 8.303, 8.112], [7.425, 11.322, 2.485], [7.425, 8.004, 8.352], [2.544, 2.732, 7.155], [5.781, 9.935, 6.774]], "O": [[1.696, 0.612, 8.957], [0.329, 6.23, 0.439], [5.341, 3.07, 5.076], [8.857, 9.531, 6.501], [3.386, 10.841, 2.337], [5.238, 1.768, 2.231], [4.108, 0.523, 7.729], [2.342, 7.129, 9.508], [5.705, 6.654, 1.015], [10.442, 11.094, 0.757], [9.6, 5.478, 10.262], [7.651, 7.497, 5.559], [6.555, 5.317, 6.048], [0.344, 7.926, 2.339], [9.778, 7.188, 7.157], [6.548, 4.749, 10.905], [3.012, 9.208, 0.397], [7.804, 3.143, 6.336], [9.64, 6.203, 2.157], [1.361, 11.307, 5.949], [10.325, 10.144, 9.684], [10.996, 3.534, 4.876], [7.674, 2.641, 2.16], [0.881, 9.344, 4.283], [5.564, 3.619, 7.639], [6.824, 1.066, 7.5], [8.735, 0.745, 5.572], [5.01, 6.638, 10.025], [9.419, 1.773, 7.957]], "Si": [[8.401, 8.083, 6.967], [10.62, 7.167, 1.32], [0.854, 3.011, 3.928], [3.74, 8.116, 4.166], [6.309, 6.596, 5.093], [6.557, 10.879, 10.838], [2.87, 1.595, 8.389], [5.173, 5.507, 11.264], [4.142, 9.653, 1.542], [0.568, 2.593, 1.333], [7.175, 9.911, 1.575], [0.054, 7.267, 6.583], [6.107, 9.001, 8.312], [8.264, 1.633, 6.805], [6.081, 7.416, 2.447], [9.71, 9.921, 11.222], [1.578, 9.736, 5.748], [1.778, 5.659, 8.711], [4.497, 8.817, 6.439], [6.254, 3.725, 6.183], [6.728, 1.376, 1.711], [3.917, 6.857, 8.875], [0.881, 7.717, 3.88], [5.645, 11.335, 7.788]], "Sr": [[6.753, 2.848, 9.545], [10.973, 1.236, 10.259], [3.423, 1.377, 5.084], [10.575, 10.86, 7.277], [2.401, 5.359, 5.555], [9.257, 5.667, 4.437], [9.31, 1.406, 3.297], [7.69, 7.322, 10.841], [4.729, 3.958, 2.869], [10.748, 7.509, 9.467], [3.985, 1.056, 0.426], [8.471, 4.461, 0.993], [7.402, 10.011, 4.66], [1.027, 10.613, 2.141], [2.466, 9.678, 9.32], [0.047, 3.402, 7.316], [2.574, 6.87, 1.118]]}}, "structure_relaxed_by_dft": {"cubic_cell_side_angstrom": 11.334, "positions_angstrom": {"Al": [[3.89, 3.679, 8.06], [11.062, 4.756, 10.899], [2.613, 3.529, 10.711]], "N": [[6.355, 6.098, 3.549], [0.395, 1.788, 2.852], [2.457, 7.112, 3.753], [2.395, 3.537, 3.911], [6.61, 1.188, 11.28], [3.42, 5.449, 8.096], [4.883, 7.506, 5.379], [7.378, 8.44, 2.34], [3.749, 4.682, 0.338], [5.587, 10.041, 0.697], [11.282, 6.838, 4.943], [10.604, 3.323, 0.651], [9.987, 8.308, 0.287], [1.805, 2.161, 0.365], [3.257, 9.354, 5.383], [0.837, 8.772, 6.963], [1.199, 4.436, 9.763], [0.7, 5.942, 7.475], [7.967, 10.002, 11.275], [3.657, 2.516, 9.509], [5.968, 10.505, 9.225], [4.61, 8.372, 2.684], [4.431, 8.294, 8.108], [7.408, 11.306, 2.489], [7.408, 8.001, 8.378], [2.559, 2.761, 7.079], [5.775, 9.917, 6.753]], "O": [[1.596, 0.631, 8.829], [0.318, 6.217, 0.439], [5.276, 3.116, 5.093], [8.853, 9.523, 6.538], [3.419, 10.818, 2.401], [5.205, 1.759, 2.238], [4.051, 0.492, 7.671], [2.319, 7.122, 9.507], [5.745, 6.511, 1.064], [10.435, 11.094, 0.763], [9.554, 5.446, 10.28], [7.647, 7.482, 5.599], [6.491, 5.328, 6.121], [0.35, 7.916, 2.326], [9.779, 7.178, 7.179], [6.514, 4.699, 10.813], [2.977, 9.246, 0.415], [7.779, 3.139, 6.255], [9.619, 6.204, 2.169], [1.358, 11.311, 5.901], [10.355, 10.134, 9.675], [10.961, 3.526, 4.845], [7.63, 2.661, 2.193], [0.881, 9.327, 4.265], [5.594, 3.558, 7.69], [6.791, 1.073, 7.424], [8.78, 0.743, 5.566], [4.975, 6.679, 10.085], [9.331, 1.817, 7.978]], "Si": [[8.398, 8.069, 7.004], [10.596, 7.164, 1.321], [0.858, 3.021, 3.909], [3.737, 8.101, 4.148], [6.304, 6.588, 5.13], [6.556, 10.89, 10.813], [2.817, 1.59, 8.298], [5.151, 5.449, 11.234], [4.148, 9.642, 1.55], [0.567, 2.554, 1.353], [7.174, 9.897, 1.564], [0.067, 7.255, 6.569], [6.098, 9.012, 8.308], [8.237, 1.638, 6.764], [6.094, 7.374, 2.455], [9.709, 9.916, 11.205], [1.581, 9.732, 5.725], [1.778, 5.629, 8.708], [4.484, 8.804, 6.426], [6.22, 3.729, 6.207], [6.708, 1.379, 1.725], [3.91, 6.857, 8.891], [0.878, 7.697, 3.871], [5.606, 11.33, 7.746]], "Sr": [[7.004, 2.844, 9.492], [10.963, 1.256, 10.231], [3.406, 1.363, 4.959], [10.58, 10.88, 7.264], [2.488, 5.334, 5.556], [9.256, 5.613, 4.442], [9.315, 1.433, 3.281], [7.658, 7.319, 10.834], [4.748, 3.978, 2.842], [10.754, 7.483, 9.461], [3.985, 1.055, 0.402], [8.393, 4.492, 1.035], [7.456, 9.968, 4.656], [1.053, 10.591, 2.131], [2.369, 9.681, 9.276], [0.053, 3.404, 7.286], [2.566, 6.86, 1.101]]}}, "run_times": ["melt and quench on the learned potential PET-MAD-S 1.6 (with VASP's single points, to correct its pressure), 6 runs (100 to 101 atoms): 6,822 to 7,288 s each on 4 vCPUs (AMD EPYC).", "r²SCAN+rVV10 relaxation in VASP, 6 runs (100 to 101 atoms): 403 to 1,056 s each on 16 vCPUs (AMD EPYC, Intel Xeon).", "r²SCAN response to a field in VASP, 4 runs (100 to 101 atoms): 1,800 to 2,017 s each on 16 vCPUs (AMD EPYC).", "r²SCAN+rVV10 force constants in VASP, 4 runs (100 to 101 atoms): 516 to 697 s each on 16 vCPUs (AMD EPYC).", "r²SCAN+rVV10 elastic constants in VASP, 6 runs (100 to 101 atoms): 830 to 1,130 s each on 16 vCPUs (AMD EPYC, Intel Xeon).", "HSE06 levels in VASP, 4 runs (100 to 101 atoms): 204 to 310 s each on 16 vCPUs (AMD EPYC).", "r²SCAN optical spectrum in VASP, 4 runs (100 to 101 atoms): 827 to 1,266 s each on 16 vCPUs (AMD EPYC)."]}